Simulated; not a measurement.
{"formula": "CoNi4Ga5", "space_group": "P4/mmm", "property": "optical response and colour of a metal", "method": {"name": "r²SCAN", "program": "dft", "known_error": "In our tests on 21 metals, its reflectance near 633 nm missed the measured one by 4 percentage points in the median, but by 19 to 28 in copper, TiN and AuAl₂, and in an earlier test by 38 in VN."}, "notes": ["The spectrum is that of independent particles, without local fields or spin–orbit coupling. The free electrons' damping isn't calculated, but taken as 0.1 eV. The transitions between bands are smeared by 0.1 eV, and their lifetimes, which would smooth peaks and dips, are left out.", "A reflectance is a flat surface's at normal incidence, and the colour is that of its mirror reflection in daylight. They and ε are means over polarisations. The film is free-standing and has that mean ε, and the sunlight is AM1.5G. The sphere is far smaller than the wavelength, and a value for a range is a mean over photon energy. The dip is the lowest clear local minimum from 390 to 750 nm, and its place is only rough.", "These are the figures of the magnetic order that is given, and can change much with that order. The plasma energy and colour can be far off if the moments are false.", "The lowest plasmon is taken as the first energy at which ε₁ rises through zero with an ε₂ under 2, or under 5 if that zero is sharp. The strongest peak of energy loss can lie far higher. Over 8 eV ε₁ often grazes zero, so the plasmon can be many eV wide, and another zero could have counted. Its energy hasn't been tested against measurement.", "The remaining notes are on the crystal's structure and ground state.", "r²SCAN puts the magnetic metals Cr, Fe and Co too low in energy beside many of their compounds, so one that has been made can seem unstable, most of all where that element is among its competing phases.", "r²SCAN can give a metal moments that are too large, or that the real one lacks, and can choose the wrong order."], "structure": {"cell": {"a": 2.888, "c": 14.245}, "sites": [["Co", "1a", 0, 0, 0], ["Ni", "2g", 0, 0, 0.1992], ["Ni", "2g", 0, 0, 0.3987], ["Ga", "1d", 0.5, 0.5, 0.5], ["Ga", "2h", 0.5, 0.5, 0.0979], ["Ga", "2h", 0.5, 0.5, 0.2994]], "relaxed_in": "r²SCAN", "starting_structure": "a calculated one from the Alexandria database"}, "values": {"unscreened_plasma_energy_of_free_electrons_eV": 6.37, "least_unscreened_plasma_energy_over_polarisations_eV": 5.55, "polarisation_of_plasmon_and_onset": "across c", "lowest_plasmon_eV": 17.89, "interband_onset_eV": null, "reflectance_percent": {"450 nm": 42, "550 nm": 41, "633 nm": 41, "650 nm": 42}, "permittivity_at_633_nm": {"ε1": 0.51, "ε2": 9.9}, "dip_in_reflectance": {"wavelength_nm": 600, "reflectance_percent": 40}, "interband_ε2": {"0.5 eV": 25, "0.75 eV": 22, "1 eV": 8.3, "1.25 eV": 7.8, "1.5 eV": 7.8, "2 eV": 9.6, "3 eV": 8.4, "5 eV": 8.7}, "colour_CIELAB": {"L*": 70, "a*": -2, "b*": -1, "C*": 2}, "sunlight_absorbed_by_an_opaque_piece_percent": 41, "daylight_through_a_10_nm_film_percent": 37, "width_of_hyperbolic_range_eV": 0.0, "absorption_of_a_small_sphere_in_water_um2_per_um3": {"400 to 700 nm": 21, "700 to 1350 nm": 9.4}, "mean_interband_ε2_from_800_to_2500_nm": 13}, "ground_state": {"method": "r²SCAN", "program": "dft", "energy_above_hull_meV_per_atom": 49, "magnetic_order": "ferromagnetic"}, "notes_on_the_results": {"notes": ["The free electrons' plasma energy is 6.37 eV (6.7 across c and 5.6 along c). The plasmon is given for light polarised across c, where the crystal conducts best. That polarisation's ε₁ first rises through zero at 1.89 eV, but with an ε₂ of 9.8 that is too damped to count as a plasmon. The lowest zero that is sharp, or has little loss, is the plasmon at 17.89 eV.", "Up to 8 eV, the mean ε₂ of the transitions between bands has local peaks of 12 at 2.4 eV, 15 at 4.4 eV and 18 at 5.8 eV. For light polarised across c, the ε₂ of the transitions between bands is already over 1 at 0.3 eV, the lowest energy that is looked at, so no onset is given. A clear window, in which it stays under 1 just above the plasmon, is looked for only where the plasmon lies under 5 eV.", "Between 0.5 and 5 eV, a small sphere of it in water absorbs with its most prominent peak at 4.92 eV, where its cross-section for each volume is 42 μm² per μm³ and ε is 2.0 + 8.5i for the polarisation that absorbs most. The sphere's plasmon needs ε₁ near −3.5 and a small ε₂.", "From 1.89 eV to 1.96 eV, ε₁ is negative for one polarisation and positive for another, and that is the widest of several such stretches. But to count as hyperbolic it has to be larger in size than ε₂ in both, and no such range is 0.05 eV wide. Within that stretch it comes nearest at 1.93 eV, where ε is 0.46 + 9.9i across c and −0.35 + 9.8i along c."]}, "run_times": {"this_property": ["r²SCAN single point with independent-particle optics (10 atoms, 784 k-points, 144 bands, k·p interpolation between the k-points, spin-polarised): 98 s on 16 vCPUs (AMD EPYC)."]}}